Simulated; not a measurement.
{"formula": "YIr3Ga2", "space_group": "P6/mmm", "property": "surface energy and work function", "of": {"face": "(0 0 0 1)", "terminations": ["YGa2, with 3 Ir at 1.93 Å beneath it as cut", "3 Ir, with YGa2 at 1.93 Å beneath it as cut"]}, "method": {"name": "r²SCAN on a slab", "program": "dft", "known_error": "In our r²SCAN tests, work functions were 0.2 eV too low on average and up to 0.7 (37 faces of 16 crystals), and five elements' mean surface energies within 21% of measurement; compounds' are untested."}, "notes": ["The surface stress is rough: in our test on one face of a metal, it went from 0.8 to 1.9 N/m with the mesh and the thickness.", "The cut breaks 22.6 Ir–Ga (2.50 Å), 22.6 Y–Ir (3.37 Å) and 3.8 Y–Y (3.85 Å) bonds per nm², for the two new faces together.", "The slab's two sides differ, so its energy and stress are their means, and any pair of numbers is in the order of the terminations.", "The slab is bare and stoichiometric. A learned potential (PET-OMat) chose its cut and starting positions, from which r²SCAN relaxed it, with its middle held. A reconstruction may have been missed, and no other thickness was tried.", "The values leave out spin–orbit coupling."], "caution": "Some of these results are doubtful; see the notes after them.", "values": {"mean_surface_energy_J_per_m2": 2.09, "work_function_eV": [4.12, 5.28], "mean_tensile_surface_stress_averaged_over_directions_N_per_m": 2.9, "outer_atoms_move_out_from_slab_middle_A": [{"Y": -0.53, "Ga": 0.07}, {"Ir": -0.01}]}, "structure": {"cell": {"a": 5.535, "c": 3.852}, "sites": [["Y", "1a", 0, 0, 0], ["Ir", "3g", 0.5, 0, 0.5], ["Ga", "2c", "1/3", "2/3", 0]], "relaxed_in": "r²SCAN", "starting_structure": "a calculated one from the Alexandria database", "slab": {"atoms": 24, "thickness_A": 15.4, "surface_cell": {"a": 5.54, "b": 5.54, "gamma": 120.0}}}, "ground_state": {"method": "r²SCAN", "program": "dft", "energy_above_hull_meV_per_atom": 17, "magnetic_order": "none"}, "notes_on_the_results": {"notes": ["Another cut of this face, which the learned potential puts about as low or lower, wasn't calculated to the end or failed a check."]}, "run_times": {"this_property": ["The learned potential PET-OMat, first guess at the structure, which DFT may not use (6 atoms): 10 s on 4 vCPUs (AMD EPYC).", "The learned potential PET-OMat, screening and relaxations of candidate slabs, 3 runs (at most 112 atoms): from 48 s (1 face) to 5.0 min (11 faces) on 16 vCPUs, summing to 6.6 min.", "r²SCAN relaxation in a fixed cell, 6 runs (cell with vacuum): from 11 s (24 atoms, 49 k-points, 4 steps) to 4.3 min (60 atoms, 16 k-points, 8 steps) on 16 vCPUs, summing to 8.2 min.", "r²SCAN single point, 9 runs: from 32 s (24 atoms, 100 k-points, cell with vacuum) to 3.1 min (48 atoms, 60 k-points, cell with vacuum) on 16 vCPUs, summing to 11 min.", "r²SCAN single point, 3 runs (6 atoms): from 21 s (1,700 k-points) to 88 s (2,349 k-points) on 4 vCPUs (Intel Xeon), summing to 3.1 min.", "Together these used 7.0 vCPU-hours.", "These runs were for 6 cuts of its faces together."]}}